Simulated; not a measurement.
{"formula": "YCrO4", "space_group": "I4_1/amd", "property": "the elastic constants, and the bulk, shear and Young's moduli, in a hybrid", "method": {"name": "small strains in a hybrid, starting from the crystal as relaxed in r²SCANh", "program": "dft", "run_in": "r²SCANh", "as_run": ["The DFT code strained the relaxed crystal in r²SCANh. Its stresses aren't corrected for its coarse k-mesh, since we make no such correction for a magnetic insulator."], "in_general": "The crystal is strained slightly along each independent direction, in the hybrid that relaxed it and its own magnetic order. Each cell's atoms are relaxed on a coarse k-mesh, and r²SCAN's change of stress on a fine one corrects for that, except in a magnetic or correlated insulator, or where a strain nearly closes r²SCAN's gap. The moduli are Hill's means at 0 K. The DFT code relaxes the crystal and each strained cell's atoms, and gives the stresses. Our own scripts combine them and fit the constants."}, "notes": ["The DFT code strained the relaxed crystal in r²SCANh. Its stresses aren't corrected for its coarse k-mesh, since we make no such correction for a magnetic insulator."], "caution": "Some of these results are doubtful; see the notes after them.", "structure": {"origin_choice": 2, "cell": {"a": 7.097, "c": 6.225}, "sites": [["Y", "4a", 0, 0.75, 0.125], ["Cr", "4b", 0, 0.25, 0.375], ["O", "16h", 0, 0.0677, 0.2017]], "relaxed_in": "r²SCANh", "starting_structure": "a measured one from the Crystallography Open Database"}, "values": {"bulk_modulus_in_GPa": 140, "shear_modulus_in_GPa": 52, "Young's_modulus_in_GPa": 138}, "notes_on_the_results": {"notes": ["Elastic constants in GPa (atoms relaxed under strains of about 1%, x along a and y in the plane of a and b, averaged over magnetic domains): C₁₁ = 235, C₁₂ = 61.6, C₁₃ = 91.6, C₃₃ = 332, C₄₄ = 53.0, C₆₆ = 16.9.", "A polycrystal, by Hill's mean: bulk modulus 140 GPa, shear modulus 51.8 GPa, Young's modulus 138 GPa, Poisson's ratio 0.34. The crystal is so anisotropic that the mean is only a rough guide, since Reuss's and Voigt's bounds put the shear modulus between 42.0 and 61.6 GPa."]}, "run_times": {"this_calculation": ["r²SCANh relaxation in a fixed cell for the elastic constants, 9 runs (24 atoms, 30 k-points, spin-polarised): from 13 min (4 steps) to 69 min (8 steps) on 16 vCPUs, summing to 5.7 h."]}}